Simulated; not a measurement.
{"formula": "Nb2BP", "space_group": "P6_3/mmc", "property": "relaxed structure and formation energy", "method": {"name": "r²SCAN", "program": "dft", "known_error": "On compounds other than oxides and halides in our tests, it missed measured formation enthalpies by 0.06 eV per atom and volumes by 1.6% on average. Its competing phases and elements may have used any of our builds. Put on one zero, their energies agreed within 0.13 meV per atom in nine of ten, but about one magnetic run in fifty ended in another state."}, "notes": ["A learned potential took the relaxation's first steps, and DFT finished it. No distortion of lower symmetry was looked for, except any that an order of spins or orbitals brings, so the crystal may be unstable against one.", "The hull is built from a list of measured and predicted phases of these elements, in the same method. Most of those were relaxed by a learned potential and then loosely by DFT, which in a few left the potential's cell as it was.", "In our tests the cohesive energies of 22 transition metals missed by 0.4 eV per atom on average, and a compound carries its elements' errors in proportion.", "The states at the Fermi level are averaged over about 0.1 eV.", "Our list of phases has no other structure of this formula, so none was compared."], "values": {"formation_energy_eV_per_atom": -0.938, "energy_above_hull_meV_per_atom": 41, "cohesive_energy_eV_per_atom": 6.55, "band_gap_eV": 0.0, "states_at_fermi_level_per_eV_per_atom": 0.27, "unenhanced_sommerfeld_coefficient_mJ_per_K2_per_mol_of_atoms": 0.64, "density_g_per_cm3": 6.67, "volume_Å3_per_atom": 14.17, "magnetic_order": "none", "dimensions_of_bonding": 3, "is_polar": false, "nearest_neighbours_Å": {"Nb–B": 2.29, "Nb–P": 2.57}, "neighbours": {"Nb": "3 B at 2.29 Å, 3 P at 2.57 Å and 10 Nb (3 at 3.13, 6 at 3.35 and 1 at 3.38 Å) [NbB₃P₃ octahedron, angles 81 to 94°]", "B": "6 Nb at 2.29 Å", "P": "6 Nb at 2.57 Å"}, "lowest_mixture_of_other_formulas": [{"formula": "NbB", "space_group": "Cmcm", "share_of_atoms": 0.5, "formation_energy_eV_per_atom": -0.851, "structure_is_from": "the Materials Project"}, {"formula": "NbP", "space_group": "I4_1md", "share_of_atoms": 0.5, "formation_energy_eV_per_atom": -1.107, "structure_is_from": "the Materials Project"}], "energy_above_that_mixture_meV_per_atom": 41}, "structure": {"cell": {"a": 3.346, "c": 11.69}, "sites": [["Nb", "4f", "1/3", "2/3", 0.6053], ["B", "2a", 0, 0, 0], ["P", "2c", "1/3", "2/3", 0.25]], "relaxed_in": "r²SCAN", "before_relaxation": {"source": "a calculated one from the Open Quantum Materials Database", "space_group": "P6_3/mmc", "cell": {"a": 3.347, "c": 11.754}, "sites": [["Nb", "4f", "1/3", "2/3", 0.6055], ["B", "2a", 0, 0, 0], ["P", "2c", "1/3", "2/3", 0.25]]}}, "notes_on_the_results": {"notes": ["Through its 3 P, Nb shares a face with 1 Nb, and corners with 12 Nb (Nb–P–Nb 81 to 136°). That count leaves out B.", "The formation energy is relative to bcc Nb, α-rhombohedral B and black P (measured enthalpies usually start from red P or else from white P, which lies higher).", "No lower state came from starting with parallel spins.", "Its electrons could fill whole bands, but these overlap the next by at least 1.00 eV."]}, "run_times": {"relaxation_and_ground_state": ["The learned potential PET-MAD, first guess at the structure, which DFT may not use (8 atoms): 10 s on 4 vCPUs (AMD EPYC).", "r²SCAN single point, 5 runs (8 atoms): from 6 s (98 k-points, spin-polarised) to 9 s (363 k-points, spin-polarised, light settings) on 4 vCPUs (AMD EPYC), summing to 39 s.", "r²SCAN relaxation (8 atoms, 484 k-points, 5 steps): 12 s on 4 vCPUs (AMD EPYC).", "r²SCAN single point with band energies (8 atoms, 576 k-points, bands at 184 k-points): 13 s on 4 vCPUs (AMD EPYC).", "Together these used 4.9 vCPU-minutes."]}}